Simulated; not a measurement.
{"formula": "Yb2Co12P7", "space_group": "P-6", "property": "magnetic ground state among collinear orders", "method": {"name": "r²SCAN", "program": "dft", "known_error": "On metals of V to Ni other than oxides and halides in our tests, it told rightly whether a magnet has a net moment or is an antiferromagnet in 82 of 96, made strong magnets' net moments 14% too large on average, and gave moments to 13 of 22 that have no magnetic order. Its competing phases and elements may have used any of our builds. Put on one zero, their energies agreed within 0.13 meV per atom in nine of ten, but about one magnetic run in fifty ended in another state."}, "notes": ["The moments are spins alone, and a site's is that within a sphere whose radius is about 0.4 of its atom's shortest bond.", "A label such as Yb1 counts that element's sites, in the structure's order.", "The values with spin–orbit coupling rest on a further run, with no atom moved and the spins started along c. All the others leave it out.", "The polarisation is averaged over about 0.1 eV.", "Moments that are too large can reverse the polarisation's sign, as they do in iron.", "r²SCAN binds trivalent Yb too weakly, by about 0.6 eV for each Yb atom beyond its usual error, and divalent YbCl₂ by 0.4, in our tests against measurement. It also puts Yb's filled 4f levels too high, which narrows the gap of a compound of divalent Yb or closes it.", "In our tests r²SCAN made most magnetic metals' net moments too large, a few by over half. A weak moment can be several times too large, and even a large one may not be real."], "caution": "Some of these results are doubtful; see the notes after them.", "structure": {"cell": {"a": 8.9, "c": 3.588}, "sites": [["Yb", "1a", 0, 0, 0], ["Yb", "1d", "1/3", "2/3", 0.5], ["Co", "3j", 0.0934, 0.3909, 0], ["Co", "3j", 0.3931, 0.2167, 0], ["Co", "3k", 0.0513, 0.7649, 0.5], ["Co", "3k", 0.5459, 0.1225, 0.5], ["P", "1e", "2/3", "1/3", 0], ["P", "3j", 0.0808, 0.6339, 0], ["P", "3k", 0.2612, 0.0432, 0.5]], "relaxed_in": "r²SCAN", "starting_structure": "a measured one from the Crystallography Open Database"}, "values": {"magnetic_order": "ferromagnetic", "kind_of_order_is_decided_in_this_method": true, "net_moment_μB_per_formula_unit": 7.55, "magnetisation_T": 0.36, "site_moments_μB": {"Yb1": -0.23, "Yb2": -0.28, "Co1": 0.77, "Co2": 0.5, "Co3": 0.29, "Co4": 1.39}, "spin_polarisation_at_fermi_level_percent": 61, "with_spin_orbit": {"sizes_of_spin_moments_μB": {"Yb": 0.21, "Co": {"from": 0.31, "to": 1.4}}, "net_spin_moment_μB_per_formula_unit": 7.8}, "without_it_on_the_same_k_points": {"sizes_of_spin_moments_μB": {"Yb": 0.25, "Co": {"from": 0.29, "to": 1.4}}, "net_spin_moment_μB_per_formula_unit": 7.57}, "list_of_orders": [{"order": "parallel spins", "energy_meV_per_magnetic_atom": 0}, {"order": "spins opposed in none of the Co2–Co3 pairs at 2.54 Å, none of the Co3–Co4 pairs at 2.63 Å, 2/3 of the Co1–Co2 pairs at 3.70 Å and 2/3 of the Co1–Yb2 pairs at 2.93 Å (0.3 to 1.4 μB on only 5/6 of the Co)", "energy_meV_per_magnetic_atom": 19.8}, {"order": "spins opposed in all of the Co2–Co3 pairs at 2.54 Å, half of the Co3–Co4 pairs at 2.63 Å, 2/3 of the Co1–Co2 pairs at 3.70 Å and 1/3 of the Co1–Yb2 pairs at 2.93 Å (0.2 to 1.5 μB on only 11/12 of the Co)", "energy_meV_per_magnetic_atom": 59}]}, "measured": ["The measured magnetic order of its Co atoms is ferromagnetic, with a further, field-induced transition at 5 K (quoted by Jiang et al., arXiv:1510.06532, 2015).", "A real order can be non-collinear, or repeat over a longer distance than any of the few arrangements that are calculated."], "ground_state": {"method": "r²SCAN", "program": "dft", "energy_above_hull_meV_per_atom": 0}, "notes_on_the_results": {"notes": ["By their coarse meshes of k-points, the list's energies can be several meV off.", "The opposed moments on Yb are too small to count in the order's name, and over 0.5 μB they would make it ferrimagnetic.", "This is the lowest state found from 13 collinear starts. The list's distances and energies, per magnetic atom, are from rougher runs with fewer k-points, on the structure relaxed from parallel spins. With the two compared states relaxed and with the full k-points, the best other state lies 19.3 meV per magnetic atom higher. The list leaves out further states, from +60 up. The atoms that count as magnetic here are half of the Co.", "Spin–orbit coupling takes the ground state's density of states at the Fermi level from 0.46 to 0.76 per eV per atom. So large a change may come from a sharp peak, and is then unreliable."]}}